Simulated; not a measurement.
{"property": "adsorption energy", "adsorbate": "SiH4", "adsorbate_name": "silane", "adsorbate_formula": "H4Si", "surface": "bare α-Al₂O₃(1-102)", "series": ["Adsorption of the hydrides of Si, P, S and Cl on bare α-Al₂O₃(1-102), changing the element", "Adsorption of the chlorosilanes on bare α-Al₂O₃(1-102), changing the number of Cl", "Adsorption of SiH4 on bare Al₂O₃, changing its form and face", "Adsorption of SiH4 on α-Al₂O₃(1-102), changing how the surface is ended"], "definition": "The energy of the slab with one adsorbate, less those of the relaxed clean slab and the free adsorbate, so that a negative one means binding. It has no zero-point, thermal or spin–orbit term.", "method": "Plane-wave PAW DFT, with a dipole correction and Gaussian smearing of 0.01 eV, extrapolated to none. r²SCAN+rVV10 relaxed the slabs at a cutoff of 570 eV with the Γ point. rev-vdW-DF2, RPBE-D3, HSE06-D3 and ωB97M-V are self-consistent single points on those structures, at 510 eV (570 for ωB97M-V). D3 is the dftd3 library's, with zero damping for RPBE and Becke–Johnson damping for HSE06. The free adsorbate is in a box, at Γ. The DFT code's cutoffs are the middle of a smooth edge, and its single points have its search for lower electronic states. The slab's runs have no spin, and that with the adsorbate was tested for a magnetic state.", "slab": "The slab was cut from the bulk crystal, with 3 layers of five planes, of which the lowest is held. Its back is bare and relaxed. Its cell has 90 O and 60 Al, and one adsorbate on one side, which is 0.82 per nm².", "search": "The learned potential PET-MAD with D3 proposed poses from 80 starts and 48 further moves, and a second search proposed other sites for a product. DFT took a few steps in 9 trials, and went on to relax 3. The search was for the whole molecule, and didn't look for its reactions, whose products may lie much lower. Starts were put in contact, so a barrier may lie between the gas and a structure here.", "known_errors": "Against 25 measured energies of small molecules on bare MgO, TiO₂ and ZnO, r²SCAN+rVV10 passed our check. It missed them by 0.12 eV on average (20% of their mean), always binding too strongly, and changes between like cases by 0.08 eV (23%). The other methods' errors in the energies were 9% in rev-vdW-DF2, 17% in RPBE-D3, 24% in HSE06-D3 and 19% in ωB97M-V. None of those adsorbates had Si, so this case counts as unchecked. In 76 adsorptions of molecules on silicon and, less often, its oxide and nitride, mostly weak ones, the mean differences from our values corrected to CCSD(T) were 8% (0.05 eV) for r²SCAN+rVV10, 10% for rev-vdW-DF2, 12% for ωB97M-V, 15% for RPBE-D3 and 17% for HSE06-D3. In 70 random cases, two searches that were at least as thorough as this one differed by over 0.05 eV in five (by up to 1.2 eV, or about 50%), and in a sixth only one of them found a minimum with the molecule whole. So a lower structure is missed in a few per cent or more. In 25 cases, 1.3 to 2 times the area moved the energy by 0.02 eV on average (1%), and 0.19 at most. In 27 cases on nine crystalline faces, a slab half as thick again moved it by 0.01 eV on average (1%) and 0.08 at most, but on rutile TiO₂(110) the thickness moved it by up to 0.3 eV (12%).", "adsorption_energy_eV": {"r²SCAN+rVV10": -0.9, "rev-vdW-DF2": -0.68, "RPBE-D3": -0.62, "HSE06-D3": -1.03, "ωB97M-V": -0.81}, "agreement": "The 5 functionals agree on the sign. They span 0.41 eV, or 46% of r²SCAN+rVV10's value.", "log10_of_the_desorption_rate_per_s": {"about": "Only an estimate, which takes the binding energy for the barrier. Its prefactor of 1e15 per second is assumed, and could be off by two or three powers of ten. Each 0.1 eV of error in the energy is about another, and r²SCAN+rVV10 mostly binds too strongly, so the true rate is probably higher, and may lie outside the range. A reaction may come first.", "150 °C": {"r²SCAN+rVV10": 4, "range_over_the_functionals": [3, 8]}, "300 °C": {"r²SCAN+rVV10": 7, "range_over_the_functionals": [6, 10]}}, "in_r²SCAN+rVV10": {"geometry": {"about": "A bond here is a distance within 0.4 Å of the sum of two covalent radii, or 0.3 Å with H.", "binding": "Its Si is bonded to 1 O of the surface; 1 of its H is bonded to 1 Al of the surface.", "bonds_to_the_surface": {"adsorbate Si (which had bonds to 4 H) to surface O (which had bonds to 3 Al)": {"ang": [1.7], "bond_index_ICOBI": [0.57]}, "adsorbate H (which had bonds to 1 Si) to surface Al (which had bonds to 5 O)": {"ang": [1.8], "bond_index_ICOBI": [0.32]}}, "height_of_its_lowest_Si_over_the_outermost_O_ang": 1.71, "its_most_changed_bonds_free_and_adsorbed_ang": {"Si–H": [[1.481, 1.69], [1.481, 1.686], [1.481, 1.476], [1.481, 1.479]]}, "largest_move_in_the_slab_but_for_H_ang": {"Al": 0.22}, "shortest_distance_to_its_periodic_images_ang": 8.51}, "parts_of_the_energy_eV": {"straining_the_slab": 0.7, "straining_the_adsorbate": 1.94, "joining_the_two_in_those_shapes": -3.54}, "rVV10's_term_within_the_whole_eV": -0.22, "bader_charges_e": {"net_on_the_adsorbate's_atoms": 0.03, "at_its_closest_bonds_before_and_after": {"adsorbate Si (which had bonds to 4 H)": [2.77, 2.92], "surface O (which had bonds to 3 Al)": [-1.7, -1.75], "adsorbate H (which had bonds to 1 Si)": [-0.69, -0.76], "surface Al (which had bonds to 5 O)": [2.58, 2.57]}}, "dipole_of_the_free_adsorbate_debye": 0.0, "shift_of_the_vacuum_level_on_adsorption_eV": 0.19, "vibrations": {"about": "Harmonic and unscaled. The slab is fixed but for atoms bonded to the adsorbate (unless 6.5 or more times as heavy as their partner), so some modes are partly the slab's. The zero-point change is with all of it fixed. The adsorbed list has only modes with over 12% of their kinetic energy on the adsorbate, so it may lack the Si–O stretching against the surface, in which mostly the slab's lighter atom moves. Modes against the surface are rough, and those under 100 cm⁻¹ aren't listed.", "free_per_cm": [2243, 2243, 2242, 2233, 977, 977, 908, 907, 907], "adsorbed_per_cm": [2242, 2224, 1462, 1454, 1406, 1314, 1020, 941, 899, 771, 737, 567, 503, 502, 291, 231, 124], "change_of_zero_point_energy_on_adsorption_eV": 0.11}, "other_relaxed_structures": [{"binding": "Its H is near enough to the surface's Al for a long or partial bond.", "closest_bonds": ["adsorbate H (which had bonds to 1 Si) to surface Al (which had bonds to 5 O), 2.04 Å"], "energy_from_the_same_zero_eV": -0.6}, {"binding": "It is split into SiH3 (bonded to the surface's O) and H (bonded to the surface's Al). Within the adsorbate 1 Si–H bond opened.", "energy_from_the_same_zero_eV": -0.91}], "structure": {"about": "In Å, from the slab's nearest atom, with z along the outward normal.", "cell_ang": [[10.798, 0.0, 0.0], [0.674, 11.272, 0.0], [0.0, 0.0, 26.0]], "adsorbate": ["Si 0.33 0.17 1.66", "H 1.16 -1.29 1.44", "H -0.77 -0.34 2.50", "H -0.25 1.73 1.41", "H 1.48 0.69 2.41"], "nearest_atoms_of_the_slab": ["O 0.00 0.00 0.00", "Al 0.91 -1.59 -0.32", "Al 0.12 1.93 -0.36", "O 1.89 1.87 -0.08", "O -0.55 -2.66 -0.06", "O -1.72 1.58 -0.96", "O 2.46 -0.67 -0.98", "O -0.07 3.64 -0.99", "O 1.71 -3.19 -0.96", "O 4.13 -2.23 -0.06", "O -2.29 4.13 -0.07", "O 0.48 1.16 -2.14", "Al -0.99 -0.07 -1.77", "O 0.13 -1.51 -2.14", "Al -3.37 0.80 -0.46", "Al 4.35 -0.46 -0.46", "Al -1.87 3.30 -1.75", "O -2.46 -0.90 -0.96"]}}, "orbital_levels_from_the_vacuum_eV": {"about": "A thin slab's edges differ from a thick crystal's, and may be those of either face. An empty level within 1.2 eV of the vacuum is left out.", "r²SCAN+rVV10": {"clean_slab_over_the_whole_zone": {"highest_filled": -6.55, "lowest_empty": -1.76}, "free_adsorbate": {"highest_filled": -8.83}, "with_the_adsorbate_on_the_mesh": {"highest_filled": -6.75, "lowest_empty": -1.91, "shares_of_those_on_the_adsorbate": [0.0, 0.01]}}, "HSE06": {"clean_slab_over_the_whole_zone": {"highest_filled": -7.35, "lowest_empty": -1.57}, "free_adsorbate": {"highest_filled": -9.45}, "with_the_adsorbate_on_the_mesh": {"highest_filled": -7.54, "lowest_empty": -1.72, "shares_of_those_on_the_adsorbate": [0.12, 0.01]}}}, "runs_below": "They are those on the slab with its adsorbate, and any that ran out of memory. The references' had like inputs, and are left out with their warnings. The first steps were stopped after six on purpose, which the DFT code can call a failure.", "run_times": ["search for poses with the learned potential PET-MAD-S 1.6.0 and D3 (155 atoms): 1,157 s on 16 vCPUs (Intel Xeon).", "r²SCAN+rVV10 first steps from several poses in the DFT code, 3 runs (155 atoms): 44 to 682 s each on 8 vCPUs (AMD EPYC, Intel Xeon).", "r²SCAN+rVV10 relaxation, 2 runs (155 atoms): 60 to 85 s each on 8 vCPUs (AMD EPYC, Intel Xeon).", "relaxations with a learned potential, and not DFT (155 atoms): 24 s on one shared H100.", "r²SCAN+rVV10 forces at displaced structures, for vibrations, in the DFT code (155 atoms): 830 s on 8 vCPUs (AMD EPYC).", "r²SCAN+rVV10 single point, 3 runs (155 atoms): 96 to 233 s each on 8 vCPUs (AMD EPYC).", "rev-vdW-DF2 and RPBE single points (155 atoms): 39 s on 8 vCPUs (AMD EPYC).", "HSE06 single point (155 atoms): 11 s on one H200.", "ωB97M-V single point (155 atoms): 15 s on one H200."]}